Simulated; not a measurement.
{"formula": "Ac3Ni2ScO9", "space_group": "P-3m1", "property": "Bader charges", "method": {"name": "r²SCAN+U (U = 2.4 eV on Ni), with Bader's analysis of the density", "program": "our DFT code", "known_error": "In our tests on over 100 crystals, our DFT code's and VASP's mean charges of an element differed by 0.01 e in the median, and by about 0.3 e at most, in perchlorates, where our DFT code's match a calculation with all the electrons."}, "notes": ["Sites are numbered by element in the order of the structure's list, and are given only where an element's atoms differ by 0.05 e or more.", "A Bader charge is not an oxidation state: in a salt it's usually smaller, and in an alloy it also counts how the atoms share the space.", "Our own script averages the atoms' charges, and gives any maximum of the density on a bond between two like atoms of a non-metal or metalloid to those atoms.", "Electrons between the atoms, as in an electride, count as an atom's unless the density has a maximum there.", "The values leave out spin–orbit coupling.", "The remaining notes are on the crystal's structure and ground state.", "r²SCAN+U can choose the wrong magnetic order, or give one to a crystal that really has none."], "caution": "The crystal's structure or ground state is in some doubt; see the notes after the results.", "values": {"mean_charges_e": {"Ni": 1.44, "Sc": 2.02, "Ac": 2.28, "O": -1.3}, "charges_of_unlike_sites_e": {"O1": -1.24, "O2": -1.34}, "mean_basin_volumes_Å3": {"Ni": 7.2, "Sc": 7.6, "Ac": 19.9, "O": 11.6}}, "structure": {"cell": {"a": 5.6, "c": 6.865}, "sites": [["Ni", "2d", "1/3", "2/3", 0.3349], ["Sc", "1a", 0, 0, 0], ["Ac", "1b", 0, 0, 0.5], ["Ac", "2d", "1/3", "2/3", 0.8242], ["O", "3f", 0.5, 0, 0.5], ["O", "6i", 0.1706, 0.8294, 0.174]], "relaxed_in": "r²SCAN+U (U = 2.4 eV on Ni)", "starting_structure": "a calculated one from the Alexandria database"}, "ground_state": {"method": "r²SCAN+U", "program": "our DFT code", "energy_above_hull_meV_per_atom": 25, "magnetic_order": "ferromagnetic"}, "notes_on_the_results": {"notes": ["The remaining notes are on the crystal's structure and ground state.", "The Ni ions lie on a symmetry axis and, by a rough count from the net moment, may have their d level partly filled, and no run started from a Jahn–Teller distortion that alternates from ion to ion. So r²SCAN+U could have missed a gap that needs such a distortion, or an order of the orbitals or charges.", "The crystal comes out as a metal with its U, which suits insulators: a U favours moments, and an order of charges or orbitals that would open a gap can be missed."]}, "run_times": {"this_property": ["Our DFT code, r²SCAN+U single point with Bader charges (15 atoms, 486 k-points, spin-polarised): 52 s on 16 vCPUs (Intel Xeon)."]}}